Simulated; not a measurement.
{"formula": "PdF2", "space_group": "P3_121", "property": "relaxed structure and formation energy", "method": {"name": "r²SCAN", "program": "dft", "known_error": "On oxides and halides in our tests, it missed measured formation enthalpies by 0.07 eV per atom and volumes by 1% on average. Its competing phases and elements may have used any of our builds. Put on one zero, their energies agreed within 0.13 meV per atom in nine of ten, but about one magnetic run in fifty ended in another state."}, "notes": ["The hull is built from a list of measured and predicted phases of these elements, in the same method. Most of those were relaxed by a learned potential and then loosely by DFT, which in a few left the potential's cell as it was.", "In our tests the cohesive energies of 22 transition metals missed by 0.4 eV per atom on average, and a compound carries its elements' errors in proportion.", "The formation energy is relative to fcc Pd (ferromagnetic in r²SCAN, unlike the real metal; the moments lower that metal by about 10 meV per Pd atom) and F₂ molecules."], "caution": "Some of these results are doubtful; see the notes after them.", "structure": {"cell": {"a": 4.474, "c": 7.897}, "sites": [["Pd", "3a", 0.4397, 0, "1/3"], ["F", "6c", 0.2045, 0.5332, 0.4368]], "relaxed_in": "r²SCAN", "before_relaxation": {"source": "a calculated one from the Open Quantum Materials Database", "space_group": "P3_121", "cell": {"a": 4.23, "c": 7.944}, "sites": [["Pd", "3a", 0.4188, 0, "1/3"], ["F", "6c", 0.1716, 0.4952, 0.4284]]}}, "values": {"formation_energy_eV_per_atom": -1.329, "energy_above_hull_meV_per_atom": 83, "cohesive_energy_eV_per_atom": 3.28, "band_gap_eV": 1.06, "gap_is_direct": false, "least_direct_gap_eV": 1.23, "density_g_per_cm3": 5.25, "volume_Å3_per_atom": 15.21, "magnetic_order": "none", "dimensions_of_bonding": 3, "is_polar": false, "nearest_neighbours_Å": {"Pd–F": 1.98}, "neighbours": {"Pd": "4 F at 1.98 Å [PdF₄ square]", "F": "2 Pd at 1.98 Å (123° apart)"}, "shortest_distances_of_other_pairs_Å": {"Pd–Pd": 3.49}, "lowest_mixture_of_other_formulas": [{"formula": "PdF3", "space_group": "R-3", "share_of_atoms": 0.889, "formation_energy_eV_per_atom": -1.483, "structure_is_from": "our own calculations"}, {"formula": "Pd", "share_of_atoms": 0.111}], "energy_above_that_mixture_meV_per_atom": -11}, "measured": ["Measured on PdF2 (phase not stated): cohesive energy 3.46 eV per atom (heats of formation).", "Measured on PdF2 (phase not stated): density 5.76 g/cm³.", "Measured on PdF2 (tetragonal, P42/mnm): density 5.76 g/cm³ (298 K).", "Measured on PdF2 (tetragonal, P42/mnm): density 5.8 g/cm³.", "Measured on PdF2 (phase not stated): formation enthalpy -112 kcal/mol (298 K).", "Measured on PdF2 (P42/mnm): formation enthalpy -495 kJ/mol (at 298 K, by solution calorimetry).", "Measured on PdF2 (P42/mnm): volume 13.87 Å³/atom (diffraction).", "Measured on PdF2 (P42/mnm): volume 13.64 Å³/atom (diffraction)."], "notes_on_the_results": {"notes": ["DFT reaches this structure both by itself and after a learned potential has taken the relaxation's first steps. No distortion of lower symmetry was looked for, except any that an order of spins or orbitals brings, so the crystal may be unstable against one.", "Through its 4 F, Pd shares corners with 4 Pd (Pd–F–Pd 123°).", "The crystal lies 83 meV per atom above another structure of this formula, a measured one (COD 1008246) in space group Pa-3. That structure has a formation energy of −1.412 eV per atom and 12.6 Å³ per atom, and is listed with 12 atoms in its primitive cell. On its own mesh of k-points, that structure's gap is 1.6 eV in r²SCAN (a full calculation may find another magnetic order, and a gap that differs by about 1 eV).", "Another structure of this formula, a measured one (COD 2310524) in space group P4_2/mnm, lies 81 meV per atom below the crystal.", "No moments survive from a start with parallel spins.", "The band gap is indirect, from L to A. The least direct gap lies at a point near k = (0.22, 0.02, 0.5). Here k is in the reciprocal axes of the conventional cell.", "In our tests on compounds of Rh, Ir, Pd, Pt or Au with oxygen or a halogen, so narrow a gap in r²SCAN was typically 45 to 65% narrower than HSE06's, which may itself be too wide."]}, "run_times": {"relaxation_and_ground_state": ["The learned potential PET-MAD, first guess at the structure, which DFT may not use (9 atoms): 14 s on 4 vCPUs (Intel Xeon).", "r²SCAN single point, 3 runs (9 atoms): from 8 s (375 k-points) to 11 s (108 k-points, spin-polarised) on 4 vCPUs (AMD EPYC), summing to 28 s.", "r²SCAN relaxation, 2 runs (9 atoms, 75 k-points): 9 s (5 steps) and 9 s (6 steps) on 4 vCPUs (AMD EPYC).", "r²SCAN single point with band energies, 3 runs (9 atoms, 75 k-points): from 5 s (bands at 19 k-points) to 13 s (bands at 70 k-points) on 4 vCPUs (AMD EPYC), summing to 24 s.", "Together these used 5.6 vCPU-minutes."]}}